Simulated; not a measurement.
{"formula": "MgCuGa", "space_group": "P-62m", "property": "plasma frequency and Fermi velocity", "method": {"name": "r²SCAN", "program": "The DFT code and BoltzTraP2 26.3.1", "known_error": "In our tests on 28 metals, its plasma frequencies missed the measured ones by 13% in the median and were mostly too high, most of all in the magnets Fe and FeSn, at 1.7 and 2.6 times the measured."}, "notes": ["BoltzTraP2 interpolated the bands from 132 irreducible k-points. The sums over the Fermi surface are at 300 K, without spin–orbit coupling. The plasma frequency is Drude's, unscreened. All electrons are taken to have one mean free path λ, which isn't calculated. Correlations that make electrons heavier are left out."], "structure": {"cell": {"a": 7.204, "c": 3.084}, "sites": [["Mg", "3f", 0.378, 0, 0], ["Cu", "1a", 0, 0, 0], ["Cu", "2d", "1/3", "2/3", 0.5], ["Ga", "3g", 0.7123, 0, 0.5]], "relaxed_in": "r²SCAN", "starting_structure": "a calculated one from the Open Quantum Materials Database"}, "values": {"plasma_frequency_eV": 5.76, "rms_fermi_velocity_1e5_m_per_s": 8.43, "resistivity_times_mean_free_path_1e-16_ohm_m2": 13.9, "lowest_plasma_frequency_eV": 5.5, "highest_plasma_frequency_eV": 6.26, "resistivity_times_mean_free_path_along_best_axis_1e-16_ohm_m2": 12.7, "resistivity_times_mean_free_path_along_worst_axis_1e-16_ohm_m2": 14.6}, "ground_state": {"method": "r²SCAN", "program": "dft", "energy_above_hull_meV_per_atom": 60, "magnetic_order": "none"}, "notes_on_the_results": {"notes": ["The plasma frequency is 5.50 eV in the ab plane and 6.26 along c, with a root mean square of 5.76. On their own k-mesh, these sums have 0.28 states per eV and atom at the Fermi level.", "The resistivity times λ is 14.6 × 10⁻¹⁶ Ω m² in the ab plane and 12.7 along c, with a harmonic mean of 13.9.", "The remaining notes are on the crystal's structure and ground state.", "The crystal lies 60 meV per atom above another structure of this formula, one from our own calculations in space group Cmcm."]}, "run_times": {"this_property": ["r²SCAN single point with band energies, 2 runs (9 atoms, 468 k-points): 38 s (bands at 64 k-points) and 53 s (bands at 132 k-points) on 4 vCPUs (Intel Xeon).", "r²SCAN single point with band energies (9 atoms, 468 k-points, bands at 320 k-points): 36 s on 16 vCPUs (Intel Xeon).", "BoltzTraP2, band interpolation and Boltzmann transport, 2 runs (9 atoms): 11 s (6 bands, 132 irreducible k-points) and 13 s (5 bands, 64 irreducible k-points) on 4 vCPUs (AMD EPYC).", "Together these used 17 vCPU-minutes."]}}